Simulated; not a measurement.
{"material": "amorphous SiO₂/largely crystalline HfO₂ with an oxide layer of 50% Ca and 50% Ta", "family": "dipole layers between amorphous silica and largely crystalline hafnia", "design": {"dopant": "Ta", "codopant": "Ca", "share": 50}, "added_cations_1e14_per_cm2": {"Ca": 3.63, "Ta": 3.63}, "method": "Learned potentials made this structure. NEP89 quenched the two films, and PET-MAD relaxed them, and then, with every mass set to 25 u, melted the middle of the stack at 5000 K, held it at 3200 K for 4.5 ps, cooled it to 1400 K in 9 ps and then to 100 K, and relaxed it. r²SCAN at 500 eV (PAW, Γ point, dipole correction) then relaxed it for up to 12 steps, towards 0.12 eV/Å. Atoms tagged 0 stayed where the potentials put them, and those tagged 2 moved as one body. The undoped stacks' and crystalline oxides' values were calculated beforehand in the DFT code, with the same PAW files. A threshold shift is the vacuum step of a blank, which is the same stack with a layer of HfO₂, less this stack's.", "check_against_measurements": "This method missed its check: for six elements, differences between mean shifts were 0.32 V off, where 0.25 was allowed and predicting no change gives 0.44. That supports a large change's direction, and not its size. The other quantities are unchecked. No measured shift was compared for Ca.", "limits": "There is no silicon channel, gate metal or fixed charge, and the layer was put at the interface by hand. The potentials have no explicit long-range electrostatics. PET-MAD's energies favour large dipoles more than r²SCAN's do, so it probably exaggerates differences between layers. The slab's free faces can set its gap. The melt's height is fixed by an assumed volume for each oxide, which the added thickness mostly repeats.", "note": "This is one small glass. Its step scatters from glass to glass by 0.6 to 1.2 V, depending on the layer, so only the mean of many is a prediction. A state's shares are as the DFT code divides it among the atoms, and another division would give other shares.", "zero_of_the_shifts": "The blank only adds HfO₂ to HfO₂, which should shift nothing, yet its vacuum step lies 0.26 ± 0.05 V from that of the stack with no layer, for an unknown cause. So the zero of these shifts is unsure by about that much, and those from the blank were mostly more negative than the measured ones.", "threshold_shift_of_all_cells_V": {"mean": -0.554, "standard_error": 0.076, "cells": 128, "mean_from_the_stack_with_no_layer": -0.289}, "r2SCAN": {"vacuum_step_hafnia_less_silica_eV": -0.826, "slab_gap_eV": 3.858, "highest_filled_state_shares": {"O": 0.95, "Si": 0.0, "Hf": 0.02, "Ta": 0.02, "Ca": 0.01}, "lowest_empty_state_shares": {"O": 0.35, "Si": 0.01, "Hf": 0.15, "Ta": 0.49, "Ca": 0.0}, "threshold_shift_V": -0.19, "largest_force_left_eV_per_angstrom": 0.296, "dopants": {"Ca": {"effective_coordination_number": 5.51, "oxygen_bond_angstrom": 2.386, "share_of_its_oxygens_on_Si": 0.32, "share_of_its_oxygens_on_Hf": 0.47}, "Ta": {"effective_coordination_number": 4.88, "oxygen_bond_angstrom": 1.939, "share_of_its_oxygens_on_Si": 0.17, "share_of_its_oxygens_on_Hf": 0.61}}, "Si_O_Si_bridges": 45, "oxygens_on_one_Si": 6, "O_O_bonds": 0}, "structure_from_the_learned_potentials": {"cell_angstrom": [10.5, 10.5, 29.0], "elements": "O Si O O O Si Si Si Si O O Si O O O O Si O O O O O O Si O Si O O O O O Si O O O O Si O O Si O O Si O Si Si O O O Si Si Si Si O Si Si O Si O O O Si Si O O O O O O O O O O Hf O O O Hf Hf Hf O O O Hf O O O O Hf Hf Hf Hf O Hf Hf O O O O O Hf Hf O O O Hf Hf Hf O O O O O O O Hf O O O O O O O Hf O O Hf Hf Hf O O Hf O O O O Hf O O O O O O Hf Ta O Ca O O O Ca O O Ta O O O Ca O O O Ta O Ta Ca O", "tags": "1001110111111100000110001101011101111010101110000101000111010000011100012222111221212111111121221122212122212222111211122112121221112211221122121111111111111111111111", "positions_angstrom": [[4.77, 9.903, 11.866], [4.524, 10.298, 5.756], [1.972, 4.996, 6.302], [3.309, 10.49, 9.772], [1.861, 5.191, 10.562], [4.322, 2.708, 12.026], [3.104, 3.962, 6.872], [0.717, 5.93, 11.486], [5.869, 9.049, 11.064], [0.986, 8.686, 9.957], [3.415, 5.801, 14.274], [0.92, 8.819, 11.585], [7.223, 1.457, 15.042], [7.67, 3.286, 10.59], [4.598, 0.019, 7.394], [3.506, 0.895, 5.093], [0.924, 6.164, 6.767], [7.426, 4.479, 6.149], [9.435, 8.549, 8.466], [0.035, 4.899, 12.471], [7.383, 9.481, 11.333], [1.912, 10.171, 6.698], [0.801, 6.593, 8.336], [9.848, 1.529, 6.1], [1.281, 7.332, 12.129], [4.624, 4.876, 13.916], [3.828, 8.836, 5.532], [8.408, 1.229, 12.06], [4.62, 3.964, 6.205], [3.255, 1.519, 11.942], [4.295, 6.087, 10.254], [10.493, 7.61, 9.275], [3.237, 8.404, 8.051], [5.856, 2.174, 12.028], [5.589, 5.238, 12.576], [8.164, 3.623, 16.15], [3.345, 0.019, 11.407], [7.57, 10.186, 7.349], [7.897, 3.363, 13.349], [2.565, 8.672, 6.576], [9.998, 9.596, 11.858], [9.697, 3.078, 6.507], [7.439, 2.514, 12.016], [5.882, 7.575, 11.704], [5.586, 6.099, 11.199], [2.15, 1.126, 5.976], [9.974, 0.565, 7.413], [9.91, 5.659, 6.383], [6.497, 2.114, 6.736], [3.302, 4.837, 9.933], [7.138, 0.727, 6.166], [8.716, 10.371, 11.254], [8.919, 4.444, 6.855], [8.658, 4.427, 8.474], [4.135, 9.626, 8.679], [7.335, 4.37, 9.425], [5.446, 9.056, 9.485], [8.362, 2.647, 14.832], [6.092, 4.233, 8.351], [2.102, 9.776, 12.083], [2.488, 2.455, 6.872], [8.942, 10.105, 8.232], [6.124, 3.7, 6.808], [1.508, 7.546, 6.093], [8.492, 1.073, 5.321], [6.947, 5.666, 10.363], [8.865, 0.274, 9.692], [9.986, 6.592, 10.479], [3.309, 4.565, 8.337], [6.03, 0.002, 5.22], [0.724, 1.404, 5.243], [4.032, 3.604, 10.701], [3.534, 2.765, 22.089], [5.284, 3.882, 22.37], [0.037, 5.292, 21.889], [5.277, 5.253, 23.839], [10.302, 8.26, 16.335], [6.988, 0.168, 19.809], [7.009, 5.508, 19.865], [7.037, 1.299, 23.48], [7.034, 0.042, 21.898], [8.639, 1.556, 19.957], [1.783, 0.003, 23.852], [5.225, 2.858, 18.351], [7.031, 8.016, 22.081], [5.514, 9.233, 20.331], [1.796, 9.54, 20.2], [8.785, 9.445, 20.148], [1.832, 8.62, 18.335], [3.252, 0.713, 19.819], [10.341, 5.575, 19.735], [1.509, 2.907, 18.206], [3.522, 5.293, 21.889], [8.704, 2.957, 18.399], [8.788, 3.881, 22.373], [8.781, 5.255, 23.84], [1.431, 1.658, 20.153], [5.366, 4.088, 20.259], [8.789, 0.003, 23.85], [5.284, 0.004, 23.853], [5.282, 9.134, 22.38], [3.704, 5.304, 19.633], [3.531, 0.041, 21.896], [4.831, 1.532, 16.878], [0.036, 2.766, 22.091], [3.528, 6.544, 23.474], [1.784, 3.883, 22.377], [10.367, 0.455, 19.804], [0.036, 0.043, 21.892], [0.03, 8.017, 22.084], [5.288, 2.446, 23.9], [1.776, 7.696, 23.904], [8.695, 4.187, 20.215], [5.353, 6.637, 19.909], [4.277, 4.637, 17.881], [3.535, 1.296, 23.48], [7.124, 1.542, 17.964], [8.514, 6.772, 19.583], [8.381, 9.912, 16.441], [1.787, 2.445, 23.907], [5.282, 7.693, 23.902], [10.299, 4.267, 18.252], [3.376, 2.688, 19.119], [7.029, 6.546, 23.469], [6.977, 4.332, 18.154], [7.027, 5.292, 21.885], [5.159, 8.157, 18.589], [8.782, 9.134, 22.376], [0.036, 1.294, 23.48], [10.252, 1.753, 17.946], [0.401, 7.207, 18.765], [9.01, 8.329, 18.069], [7.038, 2.767, 22.086], [8.778, 7.696, 23.901], [8.521, 6.59, 17.007], [1.747, 4.657, 19.935], [1.78, 9.134, 22.377], [3.53, 8.017, 22.09], [2.444, 8.934, 16.448], [0.036, 9.718, 18.236], [1.781, 5.254, 23.851], [8.785, 2.446, 23.907], [6.879, 9.304, 18.222], [0.03, 6.548, 23.474], [6.737, 0.289, 16.446], [3.98, 3.436, 13.423], [0.116, 0.168, 15.968], [9.54, 7.488, 13.606], [0.575, 5.614, 15.342], [5.292, 1.322, 19.812], [2.73, 5.787, 16.344], [5.916, 6.804, 17.138], [7.897, 5.923, 14.753], [6.973, 5.452, 16.335], [2.403, 0.812, 15.063], [2.242, 0.865, 17.785], [5.245, 9.744, 15.94], [1.154, 3.604, 14.383], [5.62, 4.677, 15.198], [9.865, 2.11, 14.789], [2.018, 3.585, 16.511], [9.705, 6.823, 15.283], [3.807, 9.66, 18.473], [3.41, 0.131, 16.373], [8.42, 5.838, 12.558], [3.19, 7.047, 18.576]]}, "structure_after_r2SCAN": {"cell_angstrom": [10.5, 10.5, 29.0], "elements": "O Si O O O Si Si Si Si O O Si O O O O Si O O O O O O Si O Si O O O O O Si O O O O Si O O Si O O Si O Si Si O O O Si Si Si Si O Si Si O Si O O O Si Si O O O O O O O O O O Hf O O O Hf Hf Hf O O O Hf O O O O Hf Hf Hf Hf O Hf Hf O O O O O Hf Hf O O O Hf Hf Hf O O O O O O O Hf O O O O O O O Hf O O Hf Hf Hf O O Hf O O O O Hf O O O O O O Hf Ta O Ca O O O Ca O O Ta O O O Ca O O O Ta O Ta Ca O", "tags": "1001110111111100000110001101011101111010101110000101000111010000011100012222111221212111111121221122212122212222111211122112121221112211221122121111111111111111111111", "positions_angstrom": [[4.758, 9.895, 11.862], [4.524, 10.298, 5.756], [1.972, 4.996, 6.302], [3.289, 10.478, 9.759], [1.796, 5.241, 10.557], [4.339, 2.692, 11.969], [3.104, 3.962, 6.872], [0.637, 5.97, 11.475], [5.899, 9.114, 11.044], [0.988, 8.689, 9.958], [2.804, 5.456, 13.881], [0.892, 8.866, 11.581], [6.793, 1.945, 14.896], [7.707, 3.254, 10.483], [4.598, 0.019, 7.394], [3.506, 0.895, 5.093], [0.924, 6.164, 6.767], [7.426, 4.479, 6.149], [9.435, 8.549, 8.466], [-0.141, 4.974, 12.416], [7.376, 9.613, 11.356], [1.912, 10.171, 6.698], [0.801, 6.593, 8.336], [9.848, 1.529, 6.1], [1.174, 7.37, 12.145], [4.287, 4.912, 13.759], [3.828, 8.836, 5.532], [8.428, 1.348, 12.079], [4.62, 3.964, 6.205], [3.243, 1.531, 11.877], [4.215, 6.186, 10.147], [10.496, 7.623, 9.265], [3.237, 8.404, 8.051], [5.846, 2.115, 11.788], [5.268, 5.411, 12.512], [7.689, 4.141, 15.974], [3.34, 0.019, 11.391], [7.57, 10.186, 7.349], [7.631, 3.64, 13.156], [2.565, 8.672, 6.576], [10.039, 9.756, 11.821], [9.697, 3.078, 6.507], [7.392, 2.578, 11.921], [5.967, 7.61, 11.594], [5.482, 6.17, 11.119], [2.15, 1.126, 5.976], [9.974, 0.565, 7.413], [9.91, 5.659, 6.383], [6.497, 2.114, 6.736], [3.239, 4.892, 9.923], [7.138, 0.727, 6.166], [8.719, 10.486, 11.256], [8.919, 4.444, 6.855], [8.658, 4.427, 8.474], [4.135, 9.626, 8.679], [7.326, 4.374, 9.402], [5.47, 9.107, 9.467], [7.961, 3.095, 14.734], [6.092, 4.233, 8.351], [2.124, 9.755, 12.085], [2.488, 2.455, 6.872], [8.942, 10.105, 8.232], [6.124, 3.7, 6.808], [1.508, 7.546, 6.093], [8.492, 1.073, 5.321], [6.859, 5.617, 10.373], [8.847, 0.31, 9.674], [9.934, 6.628, 10.441], [3.309, 4.565, 8.337], [6.03, 0.002, 5.22], [0.724, 1.404, 5.243], [3.966, 3.69, 10.737], [2.928, 3.402, 21.846], [4.678, 4.519, 22.127], [-0.569, 5.929, 21.645], [4.671, 5.89, 23.596], [9.801, 8.783, 16.075], [6.407, 0.798, 19.574], [6.393, 6.132, 19.621], [6.431, 1.936, 23.236], [6.428, 0.679, 21.654], [8.065, 2.157, 19.784], [1.177, 0.639, 23.608], [4.658, 3.468, 18.125], [6.425, 8.653, 21.837], [4.913, 9.851, 20.093], [1.206, 10.14, 19.935], [8.19, 10.05, 19.851], [1.272, 9.211, 18.064], [2.681, 1.324, 19.576], [9.73, 6.188, 19.502], [0.921, 3.534, 18.072], [2.916, 5.93, 21.645], [8.142, 3.526, 18.222], [8.182, 4.517, 22.13], [8.175, 5.892, 23.597], [0.866, 2.254, 19.944], [4.79, 4.708, 20.017], [8.183, 0.64, 23.606], [4.678, 0.64, 23.61], [4.676, 9.77, 22.137], [3.114, 5.901, 19.392], [2.925, 0.678, 21.653], [4.3, 2.126, 16.667], [-0.57, 3.402, 21.847], [2.922, 7.181, 23.23], [1.178, 4.52, 22.133], [9.801, 1.041, 19.556], [-0.57, 0.68, 21.649], [-0.576, 8.654, 21.84], [4.682, 3.082, 23.656], [1.17, 8.333, 23.66], [8.087, 4.821, 19.99], [4.722, 7.25, 19.729], [3.759, 5.256, 17.661], [2.929, 1.933, 23.236], [6.583, 2.113, 17.746], [7.898, 7.385, 19.323], [7.801, 10.348, 16.242], [1.181, 3.082, 23.664], [4.676, 8.33, 23.658], [9.703, 4.866, 18.042], [2.819, 3.341, 18.933], [6.423, 7.183, 23.226], [6.434, 4.893, 17.937], [6.421, 5.928, 21.641], [4.564, 8.751, 18.395], [8.176, 9.77, 22.133], [-0.57, 1.931, 23.237], [9.693, 2.334, 17.798], [-0.186, 7.829, 18.565], [8.481, 8.897, 17.818], [6.432, 3.403, 21.843], [8.172, 8.332, 23.657], [8.101, 7.082, 16.802], [1.142, 5.275, 19.705], [1.174, 9.77, 22.134], [2.924, 8.653, 21.846], [1.799, 9.68, 16.165], [-0.516, 10.304, 17.968], [1.175, 5.89, 23.607], [8.179, 3.083, 23.663], [6.18, 9.988, 17.968], [-0.576, 7.184, 23.23], [6.166, 0.792, 16.268], [4.219, 3.31, 13.446], [-0.39, 0.636, 15.769], [9.229, 7.768, 13.344], [0.203, 6.117, 15.19], [4.711, 1.934, 19.571], [2.399, 6.175, 15.989], [5.52, 7.379, 17.033], [7.483, 6.359, 14.55], [6.544, 6.005, 16.166], [1.88, 1.594, 14.823], [1.704, 1.519, 17.577], [4.634, 10.369, 15.642], [0.869, 3.903, 14.278], [5.101, 5.233, 15.136], [9.458, 2.574, 14.76], [1.543, 4.152, 16.41], [9.301, 7.263, 15.087], [3.215, 10.249, 18.21], [2.846, 0.82, 16.123], [8.264, 6.014, 12.409], [2.628, 7.633, 18.264]]}, "run_times": ["melt and quench of 2 cells with the learned potential PET-MAD, 64 runs (166 atoms): 2,098 to 5,606 s each on 4 vCPUs (AMD EPYC, Intel Xeon).", "r²SCAN relaxation, 128 runs (166 atoms): 123 to 838 s each on 16 vCPUs (AMD EPYC, Intel Xeon).", "HSE06 single point, 4 runs (166 atoms): 647 to 908 s each on 16 vCPUs (AMD EPYC, Intel Xeon)."]}